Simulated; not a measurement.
{"formula": "Sr2RhPdIn4", "space_group": "Amm2", "property": "plasma frequency and Fermi velocity", "method": {"name": "r²SCAN", "program": "The DFT code and BoltzTraP2 26.3.1", "known_error": "In our tests on 28 metals, its plasma frequencies missed the measured ones by 13% in the median and were mostly too high, most of all in the magnets Fe and FeSn, at 1.7 and 2.6 times the measured."}, "notes": ["BoltzTraP2 interpolated the bands from 1212 irreducible k-points. The sums over the Fermi surface are at 300 K, without spin–orbit coupling. The plasma frequency is Drude's, unscreened. All electrons are taken to have one mean free path λ, which isn't calculated. Correlations that make electrons heavier are left out."], "structure": {"cell": {"a": 7.934, "b": 4.508, "c": 10.916}, "sites": [["Sr", "2a", 0, 0, 0], ["Sr", "2b", 0.5, 0, 0.1163], ["Rh", "2a", 0, 0, 0.2751], ["Pd", "2b", 0.5, 0, 0.8384], ["In", "4c", 0.1919, 0, 0.7145], ["In", "4c", 0.302, 0, 0.401]], "relaxed_in": "r²SCAN", "starting_structure": "a calculated one from the Open Quantum Materials Database"}, "values": {"plasma_frequency_eV": 4.27, "rms_fermi_velocity_1e5_m_per_s": 6.41, "resistivity_times_mean_free_path_1e-16_ohm_m2": 17.9, "lowest_plasma_frequency_eV": 3.75, "highest_plasma_frequency_eV": 4.56, "resistivity_times_mean_free_path_along_best_axis_1e-16_ohm_m2": 16.0, "resistivity_times_mean_free_path_along_worst_axis_1e-16_ohm_m2": 22.8}, "ground_state": {"method": "r²SCAN", "program": "dft", "energy_above_hull_meV_per_atom": 0, "magnetic_order": "none"}, "notes_on_the_results": {"notes": ["The plasma frequency is 4.56 eV along a, 4.46 along b and 3.75 along c, with a root mean square of 4.27. On their own k-mesh, these sums have 0.42 states per eV and atom at the Fermi level.", "The resistivity times λ is 16.0 × 10⁻¹⁶ Ω m² along b, 16.4 along a and 22.8 along c, with a harmonic mean of 17.9."]}, "run_times": {"this_property": ["r²SCAN single point with band energies (8 atoms, 240 k-points, bands at 75 k-points): 33 s on 4 vCPUs (AMD EPYC).", "r²SCAN single point with band energies, 6 runs (8 atoms, 240 k-points): from 24 s (bands at 320 k-points) to 55 s (bands at 1,212 k-points) on 16 vCPUs (AMD EPYC), summing to 3.2 min.", "BoltzTraP2, band interpolation and Boltzmann transport, 4 runs (8 atoms, 5 bands): from 5 s (75 irreducible k-points) to 10 s (1,212 irreducible k-points) on 4 vCPUs (Intel Xeon), summing to 26 s.", "Together these used 56 vCPU-minutes."]}}